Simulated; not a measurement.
{"formula": "MgCo4Ge6", "space_group": "I-42m", "property": "plasma frequency and Fermi velocity", "method": {"name": "r²SCAN", "program": "The DFT code and BoltzTraP2 26.3.1", "known_error": "In our tests on 28 metals, its plasma frequencies missed the measured ones by 13% in the median and were mostly too high, most of all in the magnets Fe and FeSn, at 1.7 and 2.6 times the measured."}, "notes": ["BoltzTraP2 interpolated the bands from 288 irreducible k-points. The sums over the Fermi surface are at 300 K, without spin–orbit coupling. The plasma frequency is Drude's, unscreened. All electrons are taken to have one mean free path λ, which isn't calculated. Correlations that make electrons heavier are left out."], "structure": {"cell": {"a": 6.102, "c": 8.602}, "sites": [["Mg", "2a", 0, 0, 0], ["Co", "8i", 0.1807, 0.1807, 0.4211], ["Ge", "4c", 0, 0.5, 0], ["Ge", "8i", 0.1662, 0.1662, 0.7055]], "relaxed_in": "r²SCAN", "starting_structure": "a calculated one from the Materials Project"}, "values": {"plasma_frequency_eV": 2.86, "rms_fermi_velocity_1e5_m_per_s": 4.24, "resistivity_times_mean_free_path_1e-16_ohm_m2": 28.7, "lowest_plasma_frequency_eV": 1.76, "highest_plasma_frequency_eV": 3.27, "resistivity_times_mean_free_path_along_best_axis_1e-16_ohm_m2": 22.5, "resistivity_times_mean_free_path_along_worst_axis_1e-16_ohm_m2": 64.8}, "ground_state": {"method": "r²SCAN", "program": "dft", "energy_above_hull_meV_per_atom": 0, "magnetic_order": "none"}, "notes_on_the_results": {"notes": ["The plasma frequency is 3.27 eV in the ab plane and 1.76 along c, with a root mean square of 2.86. On their own k-mesh, these sums have 0.25 states per eV and atom at the Fermi level.", "The resistivity times λ is 22.5 × 10⁻¹⁶ Ω m² in the ab plane and 64.8 along c, with a harmonic mean of 28.7."]}, "run_times": {"this_property": ["r²SCAN single point with band energies (11 atoms, 7×7×7 k-mesh, bands at 59 k-points): 26 s on 4 vCPUs (AMD EPYC).", "r²SCAN single point with band energies, 4 runs (11 atoms, 7×7×7 k-mesh): from 12 s (bands at 126 k-points) to 33 s (bands at 320 k-points) on 16 vCPUs (AMD EPYC), summing to 96 s.", "BoltzTraP2, band interpolation and Boltzmann transport, 3 runs (11 atoms, 5 bands): from 5 s (288 irreducible k-points) to 6 s (126 irreducible k-points) on 4 vCPUs (AMD EPYC), summing to 17 s.", "Together these used 28 vCPU-minutes."]}}